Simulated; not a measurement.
{"formula": "Sc6Ru7Al16", "space_group": "Fm-3m", "property": "Bader charges", "method": {"name": "r²SCAN, with Bader's analysis of the density", "program": "our DFT code", "known_error": "In our tests on over 100 crystals, our DFT code's and VASP's mean charges of an element differed by 0.01 e in the median, and by about 0.3 e at most, in perchlorates, where our DFT code's match a calculation with all the electrons."}, "notes": ["Sites are numbered by element in the order of the structure's list, and are given only where an element's atoms differ by 0.05 e or more.", "A Bader charge is not an oxidation state: in a salt it's usually smaller, and in an alloy it also counts how the atoms share the space.", "Our own script averages the atoms' charges, and gives any maximum of the density on a bond between two like atoms of a non-metal or metalloid to those atoms.", "Electrons between the atoms, as in an electride, count as an atom's unless the density has a maximum there."], "structure": {"cell": {"a": 12.315}, "sites": [["Sc", "24e", 0.289, 0, 0], ["Ru", "4a", 0, 0, 0], ["Ru", "24d", 0, 0.25, 0.25], ["Al", "32f", 0.1205, 0.1205, 0.1205], ["Al", "32f", 0.3351, 0.3351, 0.3351]], "relaxed_in": "r²SCAN", "starting_structure": "a calculated one from the Materials Project"}, "values": {"mean_charges_e": {"Sc": 1.45, "Ru": -4.47, "Al": 1.41}, "charges_of_unlike_sites_e": {"Ru1": -4.12, "Ru2": -4.53, "Al1": 1.51, "Al2": 1.32}, "mean_basin_volumes_Å3": {"Sc": 12.8, "Ru": 35.0, "Al": 9.1}}, "ground_state": {"method": "r²SCAN", "program": "our DFT code", "energy_above_hull_meV_per_atom": 11, "magnetic_order": "none"}, "run_times": {"this_property": ["Our DFT code, r²SCAN single point with Bader charges (29 atoms, 6×6×6 k-mesh): 31 s on 16 vCPUs (AMD EPYC)."]}}